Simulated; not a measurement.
{"title": "Sn dissolved in Hf", "series": ["Guests in Hf, on the host's site", "Sn in elemental metals, on the host's site"], "method": "Plane-wave PAW DFT in our DFT code, in a neutral periodic cell of the ideal crystal, of fixed size, at 0 K, with no zero-point energy or spin–orbit coupling. The learned potential PET-MAD-S 1.6 proposed starting structures, and gives none of the values. r²SCAN relaxed them with quicker settings: a 2×2×2 k-mesh, a smearing of 0.2 eV, coarser grids, larger cores for a host's late metals, and plane waves that fade out around 390 eV. r²SCAN's energies are single points at those structures, on a 5×5×5 mesh (interpolated from a coarser one) with that cutoff at 390 eV and a search for lower electronic and magnetic states, and are extrapolated from a smearing of 0.1 eV to none. PBEsol, RPBE and optB86b-vdW gave single points on the coarse mesh, with spin only where r²SCAN has moments and with those structures stretched to each one's own lattice, and take r²SCAN's correction for the mesh.", "definitions": "A solution energy is that of putting one guest atom in the crystal, and is positive where that costs energy. The guest comes from white (β) Sn. A removed host atom joins the host. A relaxation volume is by how much the defect would swell the crystal at a fixed shape (which the bulk modulus also assumes), from the cell's pressure. The strain energy is roughly what that swelling would take off the solution energy, and hasn't been taken off. A route's highest saddle includes the making of any vacancy, and so is its activation energy in equilibrium, along its easiest direction. Routes and sites that aren't listed aren't compared, and may be lower.", "known_errors": "These solution energies haven't been checked against measurements. In metals, solutes' activation energies by vacancies were on average 6% off the measured ones, and their differences 74%. That misses our mark for the differences. In tests, a final mesh 1.6 times as dense moved 9 solution energies by 0.03 eV on average (0.9% of their size, and 0.06 eV at most). Cells of twice the size moved 15 solution energies by 0.05 eV on average (1.4% of their size, and 0.19 eV at most). VASP in our DFT code's place moved 9 solution energies by 0.01 eV on average (0.3% of their size, and 0.03 eV at most).", "host": {"name": "Hf", "structure": "hexagonal close-packed", "space_group": "P6_3/mmc (194)", "r²SCAN lattice constants, Å": [3.199, 3.199, 5.047], "r²SCAN bulk modulus, GPa": 110, "supercell": "96 sites, at least 12.79 Å from their images"}, "sites": {"on the Hf site": {"solution energy, eV": {"r²SCAN": -0.96, "PBEsol": -0.92, "RPBE": -0.74, "optB86b-vdW": -0.8}, "agreement": "r²SCAN, PBEsol, RPBE and optB86b-vdW put it from -0.96 to -0.74 eV, a spread of 23% of r²SCAN's value.", "in r²SCAN": {"guest's nearest atoms' distances, Å": {"Hf": [3.12, 3.12, 3.12, 3.12, 3.13, 3.13, 3.18, 3.18, 3.18, 3.18, 3.18, 3.18]}, "guest's moment, μB": 0.0, "relaxation volume, Å³": -2.1, "those distances in the perfect crystal, Å": {"Hf": [3.13, 3.13, 3.13, 3.13, 3.13, 3.13, 3.2, 3.2, 3.2, 3.2, 3.2, 3.2]}, "guest's distance from the site, Å": 0.0, "largest move of a host atom, Å": 0.04, "strain energy of the fixed cell, eV": 0.0, "atoms around the guest (x y z from it, Å)": "Hf 0.01 1.83 -2.53; Hf -1.59 -0.92 -2.53; Hf 0.01 1.83 2.53; Hf -1.58 -0.92 2.53; Hf 1.59 -0.93 -2.53; Hf 1.60 -0.92 2.53; Hf 1.61 2.74 0.00; Hf 1.57 -2.77 0.00; Hf -3.18 0.03 0.00; Hf -1.56 -2.77 0.00; Hf 3.18 0.03 0.00; Hf -1.62 2.74 0.00"}}}, "compared": {"each route's highest saddle over the guest on its lowest site, eV": {"by vacancies": {"r²SCAN": 3.39, "PBEsol": 3.17, "RPBE": 3.05, "optB86b-vdW": 3.13}}}, "run_times": ["r²SCAN relaxation of the perfect supercell, in our DFT code (96 atoms): 105 s on 16 vCPUs (AMD EPYC).", "r²SCAN single points at the full cutoff, on the fine mesh with a search for lower electronic states, and on the coarse mesh, in our DFT code (96 atoms): 1,167 s on 32 vCPUs (AMD EPYC).", "single points in PBEsol, RPBE, optB86b-vdW, in our DFT code (96 atoms): 333 s on 8 vCPUs (AMD EPYC).", "relaxations of a reference crystal or molecule in each functional, in our DFT code, 4 runs (2 to 4 atoms): 8 to 49 s each on 8 vCPUs (AMD EPYC).", "a search for single sites' forms with the learned potential PET-MAD-S 1.6, which only proposes structures (96 atoms): 55 s on 4 vCPUs (AMD EPYC).", "r²SCAN relaxations of one site, in our DFT code (96 atoms): 393 s on 8 vCPUs (AMD EPYC 9755).", "r²SCAN single points at the full cutoff, on the fine mesh with a search for lower electronic states, and on the coarse mesh, in our DFT code (96 atoms): 50 s on one H100.", "single points in PBEsol, RPBE, optB86b-vdW, in our DFT code (96 atoms): 31 s on one H100."]}